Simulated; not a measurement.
{"material": "amorphous SiO₂/largely crystalline HfO₂ with an oxide layer of 75% Gd and 25% Th", "family": "dipole layers between amorphous silica and largely crystalline hafnia", "design": {"dopant": "Gd", "codopant": "Th", "share": 25}, "added_cations_1e14_per_cm2": {"Gd": 5.44, "Th": 1.81}, "method": "Learned potentials made this structure. NEP89 quenched the two films, and PET-MAD relaxed them, and then, with every mass set to 25 u, melted the middle of the stack at 5000 K, held it at 3200 K for 4.5 ps, cooled it to 1400 K in 9 ps and then to 100 K, and relaxed it. r²SCAN in VASP at 420 eV (PAW, Γ point, dipole correction) then relaxed it for up to 12 steps, towards 0.12 eV/Å. Atoms tagged 0 stayed where the potentials put them, and those tagged 2 moved as one body. A threshold shift is the vacuum step of a blank, which is the same stack with a layer of HfO₂, less this stack's. The learned potential is poor for open 4f shells, so it melted Y in place of Gd, and only the DFT relaxation tells the two apart. There Gd is trivalent, with its 4f electrons held in the core, so their levels are left out of the gap. Our DFT code has no PAW file of Eu, Gd or Yb with 4f in the core, so VASP calculated these cells. The undoped ones are our DFT code's.", "check_against_measurements": "This method missed its check: for six elements, differences between mean shifts were 0.32 V off, where 0.25 was allowed and predicting no change gives 0.44. That supports a large change's direction, and not its size. The other quantities are unchecked. Measured with Gd alone, in other stacks: about −0.35 V from a cap of unknown dose, though +0.11 V without the gate's silicon overlayer (Caraveo-Frescas et al., Applied Physics Letters, 2012). No measured shift was compared for Th.", "limits": "There is no silicon channel, gate metal or fixed charge, and the layer was put at the interface by hand. The potentials have no explicit long-range electrostatics. PET-MAD's energies favour large dipoles more than r²SCAN's do, so it probably exaggerates differences between layers. The slab's free faces can set its gap. The melt's height is fixed by an assumed volume for each oxide, which the added thickness mostly repeats.", "note": "This is one small glass. Its step scatters from glass to glass by 0.6 to 1.2 V, depending on the layer, so only the mean of many is a prediction. A state's shares are of its weight inside VASP's PAW spheres, and another division would give other shares.", "zero_of_the_shifts": "The blank only adds HfO₂ to HfO₂, which should shift nothing, yet its vacuum step lies 0.26 ± 0.05 V from that of the stack with no layer, for an unknown cause. So the zero of these shifts is unsure by about that much, and those from the blank were mostly more negative than the measured ones.", "threshold_shift_of_all_cells_V": {"mean": -0.355, "standard_error": 0.073, "cells": 128, "mean_from_the_stack_with_no_layer": -0.09}, "r2SCAN": {"vacuum_step_hafnia_less_silica_eV": -1.237, "slab_gap_eV": 3.876, "highest_filled_state_shares": {"Si": 0.01, "O": 0.91, "Hf": 0.01, "Gd": 0.07, "Th": 0.0}, "lowest_empty_state_shares": {"Si": 0.0, "O": 0.14, "Hf": 0.86, "Gd": 0.0, "Th": 0.0}, "threshold_shift_V": -0.182, "largest_force_left_eV_per_angstrom": 0.15, "dopants": {"Gd": {"effective_coordination_number": 5.43, "oxygen_bond_angstrom": 2.294, "share_of_its_oxygens_on_Si": 0.55, "share_of_its_oxygens_on_Hf": 0.45}, "Th": {"effective_coordination_number": 5.71, "oxygen_bond_angstrom": 2.341, "share_of_its_oxygens_on_Si": 0.85, "share_of_its_oxygens_on_Hf": 0.08}}, "Si_O_Si_bridges": 39, "oxygens_on_one_Si": 18, "O_O_bonds": 0}, "structure_from_the_learned_potentials": {"cell_angstrom": [10.5, 10.5, 29.0], "elements": "Si O O Si Si Si Si O O Si Si O Si O O O O O O Si O O Si O O O O Si O Si O Si O O O O O O Si O O O Si O Si O Si Si O Si O Si Si O O Si O O O O O O O Si O Si O O O O O O O O O Hf Hf Hf O O O Hf O Hf O Hf O Hf Hf Hf O O O Hf O O Hf Hf O O Hf Hf O O O Hf O O Hf O O Hf O O O O O Hf Hf O O Hf O O Hf O O Hf Hf O O O O O O O O O O O Hf O O O Gd O O O Gd O Gd O Th O O Gd O O Gd O O O Th O Gd", "tags": "000110000011010101110110011001011111011101001111100011011110010010101010121212222212222122112112112121211122111211212122112212222111211211211122111111111111111111111", "positions_angstrom": [[0.76, 0.581, 5.768], [4.452, 4.374, 7.934], [8.65, 3.185, 6.658], [4.154, 1.889, 13.099], [9.788, 4.53, 10.517], [4.683, 7.5, 6.468], [5.706, 1.906, 5.861], [0.191, 9.733, 6.475], [2.17, 0.05, 5.116], [8.631, 1.666, 6.068], [5.932, 6.732, 10.265], [5.237, 5.262, 10.184], [9.533, 9.768, 7.618], [4.968, 4.825, 20.27], [4.379, 6.017, 5.855], [9.007, 3.384, 11.371], [1.183, 1.844, 6.694], [0.67, 9.915, 11.492], [9.161, 5.961, 11.04], [8.738, 2.71, 12.846], [5.341, 3.475, 5.596], [5.463, 10.329, 9.55], [10.406, 4.825, 14.431], [3.704, 10.429, 7.371], [3.813, 7.754, 7.824], [5.926, 9.506, 12.085], [0.829, 4.488, 11.052], [9.352, 4.511, 7.261], [2.787, 3.875, 5.958], [9.026, 6.533, 12.569], [4.206, 8.718, 5.477], [0.021, 7.147, 16.39], [10.284, 9.865, 9.077], [1.945, 1.691, 16.055], [10.033, 0.838, 15.707], [7.494, 0.707, 10.878], [7.197, 1.58, 5.318], [4.676, 7.79, 10.236], [3.897, 4.835, 9.4], [6.629, 6.821, 11.657], [8.646, 0.603, 7.311], [3.266, 3.709, 10.468], [1.56, 3.396, 6.905], [2.054, 3.38, 8.45], [3.335, 7.71, 9.345], [2.52, 8.116, 19.387], [2.294, 8.188, 14.512], [2.564, 2.407, 9.634], [2.273, 8.912, 9.615], [7.62, 7.162, 7.616], [9.89, 1.242, 5.075], [4.726, 0.668, 8.401], [5.966, 0.288, 11.098], [9.375, 8.18, 15.961], [8.622, 8.436, 7.613], [1.159, 10.071, 10.007], [7.029, 6.9, 9.085], [3.916, 1.721, 9.258], [2.583, 2.192, 12.693], [9.582, 4.357, 8.857], [0.354, 4.46, 6.626], [5.157, 6.617, 18.364], [4.675, 0.869, 5.141], [4.265, 4.461, 6.31], [9.625, 1.348, 12.945], [3.661, 10.243, 5.746], [2.848, 6.123, 9.527], [8.454, 5.859, 7.032], [2.928, 4.97, 16.703], [5.608, 1.663, 7.478], [10.262, 5.56, 15.883], [6.298, 7.531, 6.729], [10.491, 6.783, 18.001], [6.496, 1.418, 23.923], [1.456, 9.45, 14.076], [5.057, 1.417, 22.397], [8.646, 10.034, 16.13], [10.313, 4.912, 22.393], [6.17, 10.166, 22.11], [8.94, 4.911, 23.861], [3.644, 6.672, 21.917], [10.308, 1.416, 22.394], [10.04, 3.07, 17.972], [5.055, 8.418, 22.402], [3.642, 10.17, 21.914], [7.643, 10.165, 23.495], [8.902, 3.156, 21.909], [6.122, 8.655, 18.45], [7.646, 6.664, 23.495], [7.646, 3.161, 23.493], [2.047, 2.788, 18.512], [1.349, 4.099, 14.324], [3.684, 8.422, 23.875], [3.436, 3.295, 19.812], [5.974, 4.731, 16.462], [8.896, 6.666, 21.91], [3.247, 9.943, 19.701], [3.725, 6.682, 19.855], [1.244, 8.417, 23.922], [2.468, 5.127, 19.657], [2.393, 6.666, 23.499], [9.003, 3.269, 19.669], [6.179, 3.165, 22.101], [9.742, 1.43, 20.227], [4.238, 0.768, 14.275], [5.847, 1.309, 18.483], [0.929, 3.164, 22.102], [6.501, 4.912, 23.922], [0.659, 1.347, 17.57], [6.94, 10.358, 17.233], [7.18, 2.807, 18.916], [2.395, 3.164, 23.496], [4.469, 3.378, 13.839], [1.727, 0.25, 18.868], [0.922, 6.666, 22.109], [4.972, 8.429, 20.262], [0.92, 10.167, 22.108], [9.29, 6.726, 19.676], [2.391, 10.168, 23.499], [8.936, 8.416, 23.865], [5.879, 8.222, 16.469], [8.877, 10.05, 19.782], [3.686, 1.417, 23.871], [3.651, 3.163, 21.913], [6.136, 4.701, 18.445], [6.171, 6.667, 22.111], [1.249, 4.914, 23.922], [10.307, 8.417, 22.395], [5.062, 4.914, 22.398], [9.589, 10.413, 17.968], [4.708, 3.191, 18.28], [7.928, 5.251, 19.149], [8.892, 10.167, 21.908], [4.478, 1.387, 20.14], [7.96, 8.108, 19.004], [6.496, 8.416, 23.925], [5.313, 1.55, 16.517], [1.519, 7.542, 15.886], [1.243, 1.42, 23.923], [6.931, 10.452, 19.637], [5.292, 10.188, 15.717], [10.208, 4.892, 20.214], [3.689, 4.915, 23.867], [8.936, 1.411, 23.868], [4.366, 6.563, 16.125], [7.931, 5.988, 13.66], [7.205, 2.65, 13.229], [4.538, 10.047, 18.113], [3.681, 2.986, 16.136], [4.992, 1.434, 11.777], [1.146, 4.735, 17.935], [1.547, 1.175, 9.846], [6.409, 7.925, 13.514], [10.441, 5.989, 13.278], [9.297, 3.701, 14.115], [9.06, 10.104, 11.728], [5.215, 6.148, 14.196], [3.802, 8.599, 15.091], [6.54, 4.384, 14.32], [2.529, 6.894, 13.516], [8.788, 8.136, 12.638], [7.072, 9.957, 14.718], [2.421, 4.839, 12.562], [10.102, 8.472, 20.34], [1.12, 1.016, 14.044]]}, "structure_after_r2SCAN": {"cell_angstrom": [10.5, 10.5, 29.0], "elements": "Si O O Si Si Si Si O O Si Si O Si O O O O O O Si O O Si O O O O Si O Si O Si O O O O O O Si O O O Si O Si O Si Si O Si O Si Si O O Si O O O O O O O Si O Si O O O O O O O O O Hf Hf Hf O O O Hf O Hf O Hf O Hf Hf Hf O O O Hf O O Hf Hf O O Hf Hf O O O Hf O O Hf O O Hf O O O O O Hf Hf O O Hf O O Hf O O Hf Hf O O O O O O O O O O O Hf O O O Gd O O O Gd O Gd O Th O O Gd O O Gd O O O Th O Gd", "tags": "000110000011010101110110011001011111011101001111100011011110010010101010121212222212222122112112112121211122111211212122112212222111211211211122111111111111111111111", "positions_angstrom": [[0.76, 0.581, 5.768], [4.452, 4.374, 7.934], [8.65, 3.185, 6.658], [4.148, 1.577, 13.03], [9.822, 4.368, 10.488], [4.683, 7.5, 6.468], [5.706, 1.906, 5.861], [0.191, 9.733, 6.475], [2.17, 0.05, 5.116], [8.631, 1.666, 6.068], [5.944, 6.688, 10.252], [5.242, 5.234, 10.139], [9.533, 9.768, 7.618], [4.866, 4.42, 20.153], [4.379, 6.017, 5.855], [8.908, 3.291, 11.288], [1.183, 1.844, 6.694], [0.67, 9.919, 11.511], [9.329, 5.853, 11.002], [8.566, 2.45, 12.645], [5.341, 3.475, 5.596], [5.5, 10.248, 9.458], [10.268, 4.438, 14.351], [3.704, 10.429, 7.371], [3.813, 7.754, 7.824], [6.519, 9.386, 11.826], [0.843, 4.109, 11.011], [9.352, 4.511, 7.261], [2.787, 3.875, 5.958], [9.18, 6.354, 12.542], [4.206, 8.718, 5.477], [-0.186, 6.795, 16.324], [10.262, 9.82, 9.104], [1.867, 1.158, 15.889], [9.907, 0.479, 15.559], [7.547, 0.854, 10.621], [7.197, 1.58, 5.318], [4.682, 7.752, 10.272], [3.882, 4.817, 9.396], [6.715, 6.644, 11.606], [8.646, 0.603, 7.311], [3.296, 3.67, 10.467], [1.56, 3.396, 6.905], [2.054, 3.38, 8.45], [3.346, 7.691, 9.352], [2.451, 7.705, 19.236], [2.178, 7.847, 14.592], [2.537, 2.389, 9.638], [2.277, 8.89, 9.636], [7.62, 7.162, 7.616], [9.89, 1.242, 5.075], [4.726, 0.668, 8.401], [6.117, 0.208, 10.952], [9.157, 7.807, 15.861], [8.622, 8.436, 7.613], [1.167, 10.058, 10.022], [7.034, 6.922, 9.083], [3.892, 1.668, 9.292], [2.583, 1.881, 12.584], [9.582, 4.357, 8.857], [0.354, 4.46, 6.626], [5.091, 6.22, 18.253], [4.675, 0.869, 5.141], [4.265, 4.461, 6.31], [9.451, 1.1, 12.759], [3.661, 10.243, 5.746], [2.84, 6.109, 9.512], [8.454, 5.859, 7.032], [2.834, 4.611, 16.527], [5.608, 1.663, 7.478], [10.11, 5.205, 15.788], [6.298, 7.531, 6.729], [10.291, 6.397, 17.914], [6.366, 0.994, 23.78], [1.357, 9.013, 13.932], [4.928, 0.993, 22.254], [8.541, 9.704, 16.055], [10.183, 4.488, 22.25], [6.04, 9.742, 21.967], [8.811, 4.487, 23.718], [3.514, 6.248, 21.775], [10.178, 0.993, 22.251], [9.983, 2.636, 17.866], [4.925, 7.994, 22.26], [3.512, 9.746, 21.772], [7.513, 9.742, 23.352], [8.772, 2.733, 21.767], [6.044, 8.256, 18.346], [7.516, 6.241, 23.352], [7.516, 2.738, 23.35], [2.039, 2.394, 18.251], [1.14, 3.58, 14.283], [3.554, 7.998, 23.732], [3.35, 2.885, 19.659], [5.94, 4.39, 16.369], [8.766, 6.243, 21.768], [3.165, 9.52, 19.566], [3.642, 6.268, 19.712], [1.114, 7.993, 23.779], [2.401, 4.704, 19.507], [2.263, 6.243, 23.357], [8.925, 2.853, 19.534], [6.049, 2.741, 21.959], [9.652, 1.013, 20.118], [4.234, 0.441, 14.188], [5.791, 0.918, 18.417], [0.799, 2.741, 21.959], [6.372, 4.489, 23.78], [0.604, 0.929, 17.407], [6.859, 9.997, 17.176], [7.116, 2.407, 18.768], [2.265, 2.741, 23.353], [4.395, 3.089, 13.768], [1.678, -0.121, 18.749], [0.792, 6.243, 21.966], [4.87, 8.009, 20.144], [0.79, 9.744, 21.966], [9.152, 6.306, 19.584], [2.261, 9.744, 23.356], [8.806, 7.993, 23.722], [5.847, 7.866, 16.364], [8.8, 9.637, 19.657], [3.556, 0.993, 23.728], [3.521, 2.739, 21.771], [6.054, 4.313, 18.332], [6.041, 6.244, 21.969], [1.119, 4.49, 23.779], [10.177, 7.994, 22.252], [4.932, 4.49, 22.255], [9.532, 10.017, 17.85], [4.648, 2.821, 18.18], [7.831, 4.822, 19.075], [8.762, 9.744, 21.765], [4.391, 0.984, 20.024], [7.858, 7.7, 18.912], [6.366, 7.992, 23.782], [5.212, 1.16, 16.486], [1.308, 7.267, 15.918], [1.114, 0.996, 23.781], [6.858, 10.044, 19.542], [5.161, 9.835, 15.704], [10.11, 4.472, 20.092], [3.56, 4.492, 23.724], [8.806, 0.988, 23.725], [4.305, 6.208, 15.94], [8.045, 5.81, 13.595], [7.024, 2.406, 13.002], [4.47, 9.64, 18.008], [3.538, 2.558, 16.061], [4.978, 1.097, 11.723], [1.047, 4.371, 17.782], [1.513, 1.151, 9.793], [6.62, 7.72, 13.459], [10.523, 5.635, 13.243], [9.064, 3.425, 13.994], [8.929, 9.894, 11.416], [5.334, 5.945, 14.051], [3.632, 8.364, 15.208], [6.596, 4.144, 14.235], [2.577, 6.457, 13.789], [8.952, 7.954, 12.626], [6.958, 9.685, 14.683], [2.403, 4.435, 12.654], [9.994, 8.054, 20.22], [0.974, 0.608, 13.787]]}, "run_times": ["melt and quench of 2 cells with the learned potential PET-MAD, 64 runs (165 atoms): 2,091 to 6,829 s each on 4 vCPUs (AMD EPYC, Intel Xeon).", "r²SCAN relaxation in VASP, 128 runs (165 atoms): 1,042 to 4,880 s each on 16 vCPUs (AMD EPYC, Intel Xeon).", "HSE06 single point in VASP, 4 runs (165 atoms): 1,781 to 2,546 s each on 16 vCPUs (AMD EPYC)."]}